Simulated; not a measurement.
{"formula": "Sr(AsF3)(AsF6)2", "space_group": "P2_12_12_1", "property": "band gap", "method": {"name": "HSE06, without phonons or spin–orbit coupling, but for the values that name the coupling", "program": "dft"}, "notes": ["HSE06's band edges were sought on its k-mesh, at points where the ground state's bands lie at or near their edges, and where its own levels pointed to a narrower gap. So a place that symmetry doesn't fix is usually taken from those bands, and is only rough.", "Coordinates of k are in the reciprocal axes of the conventional cell."], "caution": "The crystal's structure or ground state is in some doubt; see the notes after the results.", "structure": {"cell": {"a": 10.161, "b": 10.685, "c": 11.488}, "sites": [["Sr", "4a", 0.0021, 0.1353, 0.3694], ["As", "4a", 0.0452, 0.2588, 0.0193], ["As", "4a", 0.2389, 0.062, 0.6524], ["As", "4a", 0.2454, 0.5563, 0.849], ["F", "4a", -0.0109, 0.2051, 0.1561], ["F", "4a", 0.0113, 0.9104, 0.4469], ["F", "4a", 0.1441, 0.1411, 0.547], ["F", "4a", 0.128, 0.6093, 0.7556], ["F", "4a", 0.1205, 0.9505, 0.6709], ["F", "4a", 0.1559, 0.6172, 0.9677], ["F", "4a", 0.1676, 0.4132, 0.8611], ["F", "4a", 0.1751, 0.1544, 0.7599], ["F", "4a", 0.1588, 1.0127, 0.255], ["F", "4a", 0.1335, 0.4904, 0.4438], ["F", "4a", 0.1607, 0.5009, 0.2313], ["F", "4a", 0.1355, 0.8251, 0.1324], ["F", "4a", 0.1725, 0.2985, 0.3362], ["F", "4a", 0.1877, 1.0236, 0.0423], ["F", "4a", 0.2014, 0.2858, 0.0694]], "relaxed_in": "r²SCAN", "starting_structure": "a guess, made by putting other elements into another crystal's structure, and relaxing or resizing it with learned potentials"}, "values": {"band_gap_eV": 7.33, "gap_type": "direct", "valence_top_at": "near k = (0, 0.24, 0)", "conduction_bottom_at": "near k = (0, 0.24, 0)", "least_direct_gap_eV": 7.33, "band_gap_with_spin_orbit_eV": 7.33}, "ground_state": {"method": "r²SCAN", "program": "dft", "energy_above_hull_meV_per_atom": 0, "band_gap_eV": 6.28, "magnetic_order": "none"}, "notes_on_the_results": {"notes": ["The valence bands are as high at Γ, to within 0.01 eV.", "Spin–orbit coupling doesn't change the gap in r²SCAN on this structure, and so is taken not to change HSE06's.", "The remaining notes are on the crystal's structure and ground state.", "The crystal's relaxation moved far from the starting structure."], "on_the_method": {"known_error": "In our tests on 19 halides to which it gave over 6 eV, HSE06 was 2 eV narrower than the measured gap on average."}}, "run_times": {"this_property": ["HSE06 single point with band energies (76 atoms, 4 k-points, bands at 5 k-points): 1.7 min on 32 vCPUs (Intel Xeon).", "r²SCAN+SOC single point with band energies (76 atoms, 8 k-points, with a search for the band edges over many further k-points): 33 min on 16 vCPUs (Intel Xeon).", "Together these used 9.7 vCPU-hours.", "Of these, the runs added for a study of the band edges with spin–orbit coupling (methods run: r²SCAN+SOC) used 8.8 vCPU-hours.", "A calculation may also rest on runs that weren't added for it."]}}